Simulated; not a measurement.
{"formula": "Sr6ScGa(BO3)6", "space_group": "R-3", "property": "Seebeck coefficient against doping and temperature", "of": {"carriers": "holes"}, "method": {"name": "Boltzmann equation at a constant relaxation time, on r²SCAN's bands with spin–orbit coupling", "program": "The DFT code and BoltzTraP2 26.3.1", "known_error": "In our only tests with gaps over 1 eV in r²SCAN, on three oxides and TiCoSb, whose gaps reach 2.2 eV, it fell short of all 14 measured coefficients, typically by a third."}, "notes": ["BoltzTraP2 interpolated the bands from 56 k-points that symmetry leaves distinct, and misses further points near the edges by about 2 meV.", "Each mass is that of one parabolic band with as many holes and the same conductivity or Seebeck coefficient.", "The values without an axis are for grains of all orientations side by side.", "While one sign of carrier conducts, the coefficient depends on how the relaxation time changes with energy, and not on its length. The second set of values has scattering in proportion to the density of states, which in doped crystals missed measurements by more, nearly always falling short, and sometimes had the wrong sign.", "Doping only moves the Fermi level in the static crystal's bands, which is crude at 10²¹ per cm³. Phonon drag and polarons are left out, and whether the crystal can be so doped or so heated isn't calculated.", "The remaining notes are on the crystal's structure and ground state.", "The gap in r²SCAN is typically 20 to 30% too narrow, by our tests."], "caution": "Some of these results are doubtful; see the notes after them.", "structure": {"cell": {"a": 12.069, "c": 9.051}, "sites": [["Sr", "18f", 0.0404, 0.4721, 0.3053], ["Sc", "3a", 0, 0, 0], ["Ga", "3b", 0, 0, 0.5], ["B", "18f", 0.0559, 0.1883, 0.2367], ["O", "18f", 0.0091, 0.264, 0.188], ["O", "18f", 0.0292, 0.8766, 0.1428], ["O", "18f", 0.0463, 0.157, 0.3853]], "relaxed_in": "r²SCAN", "starting_structure": "a calculated one from the Materials Cloud three-dimensional crystals database, as copied in the data set Massive Atomic Diversity"}, "values": {"net_doping_per_cm3": [1e+18, 1e+19, 1e+20, 1e+21], "seebeck_coefficient_microvolt_per_K": {"300 K": [812, 614, 416, 220], "600 K": [852, 653, 454, 254], "900 K": [870, 672, 473, 273]}, "seebeck_coefficient_with_scattering_by_density_of_states_microvolt_per_K": {"300 K": [817, 619, 422, 234], "600 K": [861, 663, 464, 264], "900 K": [881, 683, 485, 285]}, "seebeck_coefficient_by_axis_microvolt_per_K": {"a": {"300 K": [820, 621, 423, 226], "600 K": [851, 652, 454, 253], "900 K": [866, 668, 470, 269]}, "c": {"300 K": [791, 593, 395, 199], "600 K": [854, 656, 458, 260], "900 K": [881, 682, 484, 285]}}, "conductivity_over_relaxation_time_1e18_per_ohm_m_s": {"300 K": [0.0013, 0.013, 0.13, 1.2], "600 K": [0.00098, 0.0098, 0.098, 0.94], "900 K": [0.00078, 0.0078, 0.078, 0.75]}, "conductivity_over_relaxation_time_by_axis_1e18_per_ohm_m_s": {"a": {"300 K": [0.0015, 0.015, 0.15, 1.4], "600 K": [0.0011, 0.011, 0.11, 1.1], "900 K": [0.00088, 0.0088, 0.088, 0.85]}, "c": {"300 K": [0.001, 0.01, 0.1, 0.91], "600 K": [0.0007, 0.007, 0.07, 0.67], "900 K": [0.00058, 0.0058, 0.058, 0.56]}}, "fermi_level_below_the_valence_band_top_eV": {"300 K": [-0.2, -0.14, -0.08, -0.02], "600 K": [-0.44, -0.32, -0.2, -0.07], "900 K": [-0.68, -0.5, -0.33, -0.14]}, "conductivity_mass_in_electron_masses": {"300 K": [21, 21, 21, 23], "600 K": [29, 29, 29, 30], "900 K": [36, 36, 36, 37]}, "seebeck_mass_in_electron_masses": {"300 K": [12, 12, 12, 11], "600 K": [8.0, 8.0, 8.0, 7.6], "900 K": [6.2, 6.2, 6.1, 5.9]}, "highest_power_factor_over_relaxation_time_1e10_W_per_m_K2_s": {"300 K": 6.0, "600 K": 6.1, "900 K": 5.6}, "doping_at_that_power_factor_per_cm3": {"300 K": 1e+21, "600 K": 1e+21, "900 K": 1e+21}, "seebeck_coefficient_at_that_power_factor_microvolt_per_K": {"300 K": 220, "600 K": 254, "900 K": 273}, "gap_of_these_bands_eV": 5.35}, "ground_state": {"method": "r²SCAN", "program": "dft", "energy_above_hull_meV_per_atom": 0, "magnetic_order": "none"}, "notes_on_the_results": {"notes": ["The holes are so heavy that they may hop rather than move in bands, which the calculation assumes.", "The bands have a gap of 5.35 eV, against a gap of 5.35 eV without spin–orbit coupling.", "Within 0.3 eV of their top, the valence bands have maxima at the zone-boundary point k = (0.5, 0, 0.5) (3 valleys), at a point near k = (0, 1, 0.05) (2 valleys, 0.04 eV lower), at the zone-boundary point k = (0, 1, 0.5) (one valley, shared by 2 bands, 0.13 eV lower), at a point near k = (0.22, 0.18, 0.38) (one valley, 0.25 eV lower) and further off at other points. Here k is in the reciprocal axes of the conventional cell. Valleys with a barrier of under 15 meV between them count as one.", "The highest power factor is sought among the dopings of 10¹⁷ to 10²¹ per cm³ that give the coefficient the carriers' own sign, and leave the Fermi level within 0.5 eV of the gap. At 300, 600 and 900 K it is still rising at one of those limits."]}, "run_times": {"this_property": ["r²SCAN+SOC single point with band energies, 2 runs (32 atoms, 3×3×3 k-mesh): 31 s (bands at 19 k-points) and 66 s (bands at 61 k-points) on 16 vCPUs (AMD EPYC).", "BoltzTraP2, band interpolation and Boltzmann transport (32 atoms, 22 bands, 56 irreducible k-points): 7 s on 4 vCPUs (AMD EPYC).", "BoltzTraP2, band interpolation and search for valleys (32 atoms, 22 bands, 56 irreducible k-points): 3 s on 4 vCPUs (AMD EPYC).", "Together these used 27 vCPU-minutes."]}}